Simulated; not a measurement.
{"material": "amorphous SiO₂/largely crystalline HfO₂ with an oxide layer of 50% Al and 50% Hg", "family": "dipole layers between amorphous silica and largely crystalline hafnia", "design": {"dopant": "Hg", "codopant": "Al", "share": 50}, "added_cations_1e14_per_cm2": {"Al": 3.63, "Hg": 3.63}, "method": "Learned potentials made this structure. NEP89 quenched the two films, and PET-MAD relaxed them, and then, with every mass set to 25 u, melted the middle of the stack at 5000 K, held it at 3200 K for 4.5 ps, cooled it to 1400 K in 9 ps and then to 100 K, and relaxed it. r²SCAN at 500 eV (PAW, Γ point, dipole correction) then relaxed it for up to 12 steps, towards 0.12 eV/Å. Atoms tagged 0 stayed where the potentials put them, and those tagged 2 moved as one body. The undoped stacks' and crystalline oxides' values were calculated beforehand in the DFT code, with the same PAW files. A threshold shift is the vacuum step of a blank, which is the same stack with a layer of HfO₂, less this stack's.", "check_against_measurements": "This method missed its check: for six elements, differences between mean shifts were 0.32 V off, where 0.25 was allowed and predicting no change gives 0.44. That supports a large change's direction, and not its size. The other quantities are unchecked. Measured with Al alone, in other stacks: +40 mV for each 10¹⁴/cm² (Suarez-Segovia et al., IEEE Electron Device Letters), and +0.12 V for 0.56 nm of its oxide (Zheng et al., IEEE Transactions on Electron Devices, 2022). No measured shift was compared for Hg.", "limits": "There is no silicon channel, gate metal or fixed charge, and the layer was put at the interface by hand. The potentials have no explicit long-range electrostatics. PET-MAD's energies favour large dipoles more than r²SCAN's do, so it probably exaggerates differences between layers. The slab's free faces can set its gap. The melt's height is fixed by an assumed volume for each oxide, which the added thickness mostly repeats.", "note": "This is one small glass. Its step scatters from glass to glass by 0.6 to 1.2 V, depending on the layer, so only the mean of many is a prediction. A state's shares are as the DFT code divides it among the atoms, and another division would give other shares.", "zero_of_the_shifts": "The blank only adds HfO₂ to HfO₂, which should shift nothing, yet its vacuum step lies 0.26 ± 0.05 V from that of the stack with no layer, for an unknown cause. So the zero of these shifts is unsure by about that much, and those from the blank were mostly more negative than the measured ones.", "threshold_shift_of_all_cells_V": {"mean": -0.323, "standard_error": 0.075, "cells": 103, "mean_from_the_stack_with_no_layer": -0.052}, "r2SCAN": {"vacuum_step_hafnia_less_silica_eV": -0.327, "slab_gap_eV": 0.95, "highest_filled_state_shares": {"O": 0.66, "Si": 0.01, "Hf": 0.02, "Hg": 0.3, "Al": 0.0}, "lowest_empty_state_shares": {"O": 0.43, "Si": 0.02, "Hf": 0.0, "Hg": 0.54, "Al": 0.0}, "threshold_shift_V": -0.642, "largest_force_left_eV_per_angstrom": 0.118, "dopants": {"Al": {"effective_coordination_number": 4.77, "oxygen_bond_angstrom": 1.836, "share_of_its_oxygens_on_Si": 0.06, "share_of_its_oxygens_on_Hf": 0.94}, "Hg": {"effective_coordination_number": 2.28, "oxygen_bond_angstrom": 2.242, "share_of_its_oxygens_on_Si": 0.44, "share_of_its_oxygens_on_Hf": 0.67}}, "Si_O_Si_bridges": 46, "oxygens_on_one_Si": 4, "O_O_bonds": 1}, "structure_from_the_learned_potentials": {"cell_angstrom": [10.5, 10.5, 29.0], "elements": "O O O Si O O Si O O Si Si Si O O Si Si O Si O Si O Si Si Si O O Si O Si O O O Si Si O O Si O O Si O O Si O O O O O O O O O O Si O Si Si O O Si O O O O O O O O Si O O O O Hf Hf O O O O O O O O Hf Hf O O Hf O O O Hf O O O O Hf Hf O O O O Hf O Hf O O O Hf O Hf Hf O O O O O Hf Hf Hf O O O Hf Hf O O Hf O Hf O O O Hf O Hf O O O O Hf O Hf O O O O Hg Hg Al Hg O O O O O Al Hg Al O Al O", "tags": "011011110011110001000010000011011101011110111101000011001110011110001010212112212221211212111111112222111222212212111221122122111222221121122211111111111111111111", "positions_angstrom": [[9.99, 1.163, 5.448], [5.266, 3.551, 11.748], [4.0, 8.899, 13.138], [6.334, 0.602, 7.238], [9.641, 8.828, 9.383], [7.262, 4.947, 12.472], [6.88, 3.503, 11.742], [6.961, 10.018, 13.228], [8.33, 4.993, 7.94], [7.31, 4.896, 9.204], [0.128, 1.873, 9.409], [4.5, 8.852, 9.892], [8.109, 9.875, 10.984], [0.144, 2.995, 10.603], [10.016, 8.405, 7.828], [2.273, 7.023, 7.058], [2.165, 5.665, 6.16], [6.696, 6.325, 11.787], [5.89, 4.426, 8.524], [10.462, 2.546, 6.237], [2.137, 4.033, 8.229], [7.879, 7.685, 6.014], [3.876, 3.434, 10.994], [8.198, 4.75, 6.323], [9.816, 9.944, 7.327], [5.176, 10.099, 6.686], [4.969, 8.501, 6.908], [7.59, 0.715, 6.219], [6.498, 1.044, 13.584], [7.011, 6.182, 10.16], [8.616, 7.689, 7.452], [2.163, 1.974, 16.938], [1.022, 4.01, 11.557], [7.02, 9.158, 11.886], [2.608, 6.528, 8.583], [7.6, 3.663, 10.274], [9.007, 10.452, 6.002], [2.494, 3.354, 11.838], [3.761, 4.793, 10.127], [8.479, 10.17, 9.469], [3.856, 2.098, 10.088], [3.49, 7.952, 6.463], [3.802, 7.512, 12.287], [7.524, 7.644, 12.252], [9.273, 1.042, 9.597], [5.71, 9.139, 10.931], [8.546, 9.016, 5.251], [0.54, 4.603, 12.955], [6.987, 0.029, 8.602], [0.841, 7.789, 7.107], [8.214, 6.169, 5.48], [1.482, 3.083, 5.876], [3.497, 7.906, 10.728], [3.567, 10.486, 13.271], [6.249, 7.796, 6.17], [5.566, 3.624, 7.125], [2.41, 5.169, 9.367], [5.171, 6.603, 12.24], [1.461, 0.985, 9.633], [2.477, 4.132, 6.644], [10.492, 2.224, 7.82], [7.215, 2.135, 12.522], [3.682, 10.164, 9.451], [2.801, 0.356, 11.86], [2.535, 6.629, 12.712], [5.664, 2.043, 7.438], [4.088, 3.887, 6.497], [4.992, 8.235, 8.496], [2.917, 0.792, 10.308], [6.736, 4.058, 6.076], [1.194, 5.276, 10.451], [9.41, 3.754, 5.893], [3.499, 0.3, 21.736], [8.843, 0.226, 19.666], [2.087, 5.556, 22.22], [2.802, 4.171, 18.174], [10.136, 9.17, 19.581], [8.708, 2.058, 23.7], [8.709, 9.054, 23.701], [5.199, 10.441, 18.848], [0.972, 0.307, 21.935], [6.223, 3.808, 21.936], [0.65, 9.057, 23.747], [6.313, 5.593, 18.433], [10.003, 0.306, 23.327], [0.954, 5.444, 16.16], [10.308, 7.013, 14.014], [2.088, 9.056, 22.221], [10.034, 1.83, 19.518], [8.708, 5.558, 23.702], [7.412, 3.699, 18.227], [8.989, 3.696, 19.547], [7.549, 1.963, 20.136], [4.65, 2.33, 19.568], [7.594, 5.569, 20.114], [1.605, 0.405, 18.817], [3.677, 6.978, 19.719], [6.236, 1.818, 18.4], [8.751, 7.301, 21.743], [3.458, 9.054, 23.694], [8.751, 0.302, 21.744], [0.649, 2.057, 23.748], [1.325, 8.934, 18.313], [5.385, 8.497, 16.552], [1.088, 5.431, 18.172], [6.224, 0.309, 21.935], [3.498, 3.804, 21.737], [0.97, 3.806, 21.932], [4.751, 7.306, 23.322], [4.766, 5.177, 19.719], [7.339, 9.058, 22.228], [2.086, 2.058, 22.22], [7.591, 9.0, 20.085], [5.897, 2.057, 23.749], [2.234, 5.549, 20.131], [5.431, 7.492, 19.041], [10.033, 5.479, 19.653], [4.75, 0.306, 23.321], [10.003, 3.806, 23.326], [1.931, 5.593, 14.43], [2.266, 2.36, 20.06], [0.973, 7.306, 21.934], [6.224, 7.308, 21.937], [3.77, 3.542, 16.528], [4.751, 3.806, 23.321], [5.898, 5.556, 23.749], [3.572, 6.644, 15.296], [6.459, 8.954, 18.082], [0.128, 3.639, 18.151], [7.338, 2.058, 22.227], [3.456, 2.055, 23.691], [3.458, 5.558, 23.692], [0.651, 5.555, 23.747], [10.003, 7.306, 23.326], [5.155, 2.171, 16.819], [9.04, 7.274, 19.536], [3.5, 7.302, 21.736], [2.989, 9.609, 17.106], [2.662, 8.947, 20.015], [8.748, 3.805, 21.744], [7.338, 5.557, 22.229], [5.898, 9.059, 23.748], [3.452, 0.535, 19.628], [2.736, 7.22, 17.935], [4.877, 0.967, 13.372], [7.022, 1.413, 15.039], [7.733, 7.213, 17.979], [7.746, 3.318, 15.352], [0.221, 7.24, 11.839], [3.692, 8.06, 16.51], [9.141, 5.392, 14.94], [0.109, 7.293, 18.083], [7.648, 0.251, 18.006], [2.592, 0.24, 14.513], [5.212, 4.944, 16.938], [3.077, 4.053, 14.77], [2.135, 0.375, 16.185], [10.494, 8.589, 15.251], [1.122, 2.152, 18.549], [0.526, 10.014, 16.569], [3.539, 3.809, 19.841], [2.451, 7.673, 15.18]]}, "structure_after_r2SCAN": {"cell_angstrom": [10.5, 10.5, 29.0], "elements": "O O O Si O O Si O O Si Si Si O O Si Si O Si O Si O Si Si Si O O Si O Si O O O Si Si O O Si O O Si O O Si O O O O O O O O O O Si O Si Si O O Si O O O O O O O O Si O O O O Hf Hf O O O O O O O O Hf Hf O O Hf O O O Hf O O O O Hf Hf O O O O Hf O Hf O O O Hf O Hf Hf O O O O O Hf Hf Hf O O O Hf Hf O O Hf O Hf O O O Hf O Hf O O O O Hf O Hf O O O O Hg Hg Al Hg O O O O O Al Hg Al O Al O", "tags": "011011110011110001000010000011011101011110111101000011001110011110001010212112212221211212111111112222111222212212111221122122111222221121122211111111111111111111", "positions_angstrom": [[9.99, 1.163, 5.448], [5.218, 3.521, 11.736], [3.897, 8.814, 13.124], [6.334, 0.602, 7.238], [9.632, 8.809, 9.378], [7.198, 4.91, 12.458], [6.839, 3.474, 11.715], [6.912, 10.032, 13.245], [8.33, 4.993, 7.94], [7.31, 4.896, 9.204], [0.097, 1.814, 9.382], [4.468, 8.834, 9.892], [8.07, 9.807, 10.99], [0.1, 2.958, 10.539], [10.016, 8.405, 7.828], [2.273, 7.023, 7.058], [2.165, 5.665, 6.16], [6.641, 6.297, 11.795], [5.89, 4.426, 8.524], [10.462, 2.546, 6.237], [2.137, 4.033, 8.229], [7.879, 7.685, 6.014], [3.834, 3.397, 10.98], [8.198, 4.75, 6.323], [9.816, 9.944, 7.327], [5.176, 10.099, 6.686], [4.969, 8.501, 6.908], [7.59, 0.715, 6.219], [6.399, 1.062, 13.545], [7.008, 6.178, 10.167], [8.616, 7.689, 7.452], [1.815, 1.783, 16.833], [0.962, 3.95, 11.492], [6.956, 9.15, 11.913], [2.608, 6.528, 8.583], [7.585, 3.653, 10.257], [9.007, 10.452, 6.002], [2.434, 3.333, 11.797], [3.733, 4.772, 10.131], [8.444, 10.13, 9.484], [3.803, 2.06, 10.081], [3.49, 7.952, 6.463], [3.727, 7.436, 12.261], [7.414, 7.632, 12.286], [9.243, 0.998, 9.588], [5.644, 9.156, 10.954], [8.546, 9.016, 5.251], [0.406, 4.55, 12.846], [6.987, 0.029, 8.602], [0.841, 7.789, 7.107], [8.214, 6.169, 5.48], [1.482, 3.083, 5.876], [3.458, 7.87, 10.701], [3.481, 10.409, 13.237], [6.249, 7.796, 6.17], [5.566, 3.624, 7.125], [2.405, 5.166, 9.354], [5.096, 6.532, 12.21], [1.422, 0.926, 9.601], [2.477, 4.132, 6.644], [10.492, 2.224, 7.82], [7.139, 2.066, 12.42], [3.644, 10.128, 9.419], [2.721, 0.282, 11.822], [2.454, 6.525, 12.634], [5.664, 2.043, 7.438], [4.088, 3.887, 6.497], [4.992, 8.235, 8.496], [2.873, 0.744, 10.285], [6.736, 4.058, 6.076], [1.144, 5.252, 10.398], [9.41, 3.754, 5.893], [3.122, 0.065, 21.574], [8.473, 0.008, 19.523], [1.709, 5.322, 22.058], [2.481, 4.001, 18.004], [9.764, 8.95, 19.42], [8.33, 1.823, 23.538], [8.332, 8.819, 23.539], [4.871, 10.204, 18.756], [0.594, 0.072, 21.773], [5.845, 3.574, 21.774], [0.272, 8.823, 23.585], [5.95, 5.376, 18.324], [9.626, 0.072, 23.165], [0.614, 5.299, 16.005], [10.039, 6.933, 13.754], [1.71, 8.822, 22.059], [9.653, 1.618, 19.37], [8.331, 5.324, 23.54], [7.041, 3.453, 18.089], [8.619, 3.473, 19.405], [7.169, 1.72, 19.97], [4.266, 2.101, 19.375], [7.23, 5.322, 19.942], [1.188, 0.185, 18.671], [3.298, 6.77, 19.566], [5.869, 1.558, 18.242], [8.373, 7.066, 21.581], [3.08, 8.82, 23.532], [8.374, 0.067, 21.582], [0.271, 1.823, 23.586], [0.94, 8.722, 18.161], [5.068, 8.349, 16.393], [0.728, 5.219, 18.066], [5.846, 0.074, 21.773], [3.12, 3.569, 21.575], [0.592, 3.572, 21.77], [4.373, 7.072, 23.16], [4.393, 4.952, 19.55], [6.962, 8.823, 22.066], [1.708, 1.823, 22.058], [7.229, 8.764, 19.918], [5.519, 1.822, 23.587], [1.862, 5.33, 19.957], [5.041, 7.257, 18.843], [9.67, 5.257, 19.516], [4.373, 0.071, 23.159], [9.626, 3.571, 23.164], [1.697, 5.47, 14.35], [1.894, 2.149, 19.881], [0.595, 7.071, 21.772], [5.847, 7.074, 21.775], [3.404, 3.256, 16.406], [4.373, 3.572, 23.159], [5.52, 5.322, 23.587], [3.309, 6.511, 15.22], [6.128, 8.737, 17.944], [-0.221, 3.428, 18.003], [6.96, 1.823, 22.065], [3.078, 1.82, 23.529], [3.08, 5.323, 23.53], [0.273, 5.321, 23.585], [9.626, 7.071, 23.164], [4.756, 1.85, 16.66], [8.68, 7.059, 19.392], [3.122, 7.068, 21.574], [2.707, 9.464, 17.082], [2.275, 8.716, 19.856], [8.371, 3.57, 21.582], [6.961, 5.323, 22.067], [5.52, 8.824, 23.586], [3.076, 0.299, 19.441], [2.364, 7.038, 17.785], [4.781, 0.9, 13.294], [6.852, 1.576, 14.965], [7.372, 6.977, 17.841], [6.886, 3.639, 15.476], [0.255, 7.01, 11.778], [3.384, 7.92, 16.437], [8.876, 5.299, 15.27], [-0.261, 7.068, 17.937], [7.297, 0.014, 17.847], [2.48, 0.141, 14.462], [4.962, 4.621, 16.737], [2.784, 3.892, 14.665], [1.879, 0.189, 16.092], [10.264, 8.495, 14.962], [0.736, 1.928, 18.42], [0.268, 9.813, 16.367], [3.175, 3.576, 19.686], [2.187, 7.548, 15.082]]}, "run_times": ["melt and quench of 2 cells with the learned potential PET-MAD, 64 runs (162 atoms): 2,296 to 6,358 s each on 4 vCPUs (AMD EPYC, Intel Xeon).", "r²SCAN relaxation, 126 runs (162 atoms): 115 to 1,462 s each on 16 vCPUs (AMD EPYC, Intel Xeon).", "HSE06 single point, 4 runs (162 atoms): 617 to 666 s each on 16 vCPUs (AMD EPYC)."]}